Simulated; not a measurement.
{"formula": "HfPd6Ga", "space_group": "P4/mmm", "property": "Bader charges", "method": {"name": "r²SCAN, with Bader's analysis of the density", "program": "our DFT code", "known_error": "In our tests on over 100 crystals, our DFT code's and VASP's mean charges of an element differed by 0.01 e in the median, and by about 0.3 e at most, in perchlorates, where our DFT code's match a calculation with all the electrons."}, "notes": ["A Bader charge is not an oxidation state: in a salt it's usually smaller, and in an alloy it also counts how the atoms share the space.", "Our own script averages the atoms' charges, and gives any maximum of the density on a bond between two like atoms of a non-metal or metalloid to those atoms.", "Electrons between the atoms, as in an electride, count as an atom's unless the density has a maximum there.", "The values leave out spin–orbit coupling."], "caution": "The crystal's structure or ground state is in some doubt; see the notes after the results.", "structure": {"cell": {"a": 5.588, "c": 3.912}, "sites": [["Hf", "1a", 0, 0, 0], ["Pd", "2f", 0, 0.5, 0], ["Pd", "4k", 0.2516, 0.2516, 0.5], ["Ga", "1c", 0.5, 0.5, 0]], "relaxed_in": "r²SCAN", "starting_structure": "a calculated one from the Alexandria database"}, "values": {"mean_charges_e": {"Hf": 1.86, "Pd": -0.42, "Ga": 0.66}, "mean_basin_volumes_Å3": {"Hf": 12.2, "Pd": 16.3, "Ga": 12.4}}, "ground_state": {"method": "r²SCAN", "program": "our DFT code", "energy_above_hull_meV_per_atom": 17, "magnetic_order": "none"}, "notes_on_the_results": {"notes": ["The remaining notes are on the crystal's structure and ground state.", "Another structure of this formula, one built by analogy with a form of HfPt₆Ga, in space group P4/mmm too but with its atoms arranged differently, lies 16 meV per atom below the crystal."]}, "run_times": {"this_property": ["Our DFT code, r²SCAN single point with Bader charges (8 atoms, 700 k-points): 29 s on 4 vCPUs (AMD EPYC)."]}}